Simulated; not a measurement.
{"material": "amorphous Mg₀.₈Ti₀.₂O₀.₈₇N₀.₂₂ on GaN", "family": "amorphous insulators on GaN and silicon carbide", "design": {"channel": "GaN", "host": "Mg", "guest": "Ti", "share": 0.2, "nitrogen": 0.2}, "what": "one cell of amorphous Mg₀.₈Ti₀.₂O₀.₈₇N₀.₂₂", "formula": "Mg48Ti12N12O54", "method": "Quenched from the melt with the learned potential PET-MAD, which also gave the vibrations, and relaxed with its cell in r²SCAN (our DFT code). The gap with vibrations is from one snapshot, so its difference from the gap at rest is noisy. A gap is at Γ. It passes over one filled level for every 20 anions, and up to as many empty ones that are spread over fewer than ten atoms. The optical permittivity is from r²SCAN in VASP.", "check_against_measurements": {"summary": "Barriers for holes were compared with 18 photoemission values from three groups, mostly of simple oxides on GaN. A change of insulator within one group's values was 0.63 eV off, against 1.03 eV for predicting no change, but among the metal oxides alone it was hardly better than predicting no change. Barriers for electrons failed the same check (1.6 eV off, no better than no change), and oxynitrides, the interface's own dipole and the other properties are unchecked.", "properties": {"barrier for holes": {"bar": "missed, with an error in a change of 0.63 eV, where 0.5 was allowed and predicting no change gives 1.03", "least_change_taken_as_resolved": "0.65 eV"}}, "failed": {"barrier for electrons": "an error in a change of 1.63 eV, against a bar of 0.50 and 1.60 for predicting no change"}}, "known_limit": "Against 12 measured cases on GaN and SiC, ten of this method's conduction edges were within about 0.8 eV, as often high as low. MgO's was about 3 eV too low, and that of an oxide of Al and Ti 1.5 eV too high. So a change in the barrier for electrons between insulators was no better than predicting none.", "caveats": ["By our own rule, a cell is partly crystallised if its cations' strongest Bragg peak is over half a perfect crystal's. Glassy ones have 0.15 to 0.4 of it, and some lie between.", "The hybrid's gaps of these glasses can miss those of real films by about 2 eV either way. Silica's is 9.9 eV against a measured 8.9 (Afanas'ev and Stesmans, 2000), and MgO's barriers on GaN are 2.3 eV for holes and 0.1 for electrons, against a measured 1.2 and 2.8 (Supardan and colleagues, 2019)."], "quench_ps": 13.8, "partly_crystallised": false, "density_g_cm3": 3.171, "optical_permittivity_zz": 3.669, "gap_ev": {"r2scan": 3.456, "hse06": 4.238, "dielectric_dependent_pbe0": 5.159, "dielectric_dependent_pbe0_with_vibrations": 4.945}, "cations": {"Mg": {"anions_around": 4.771, "median_bond_angstrom": 2.051}, "Ti": {"anions_around": 4.917, "median_bond_angstrom": 1.94}}, "largest_force_left_ev_angstrom": 0.033, "structure_from_learned_potential": {"lattice_angstrom": [[11.366, 0.0, 0.0], [0.0, 11.366, 0.0], [0.0, 0.0, 11.366]], "sites_fractional": [["O", 0.8732, 0.3561, 0.9523], ["Mg", 0.5431, 0.7132, 0.6675], ["O", 0.1271, 0.2218, 0.8451], ["Mg", 0.2575, 0.3059, 0.7696], ["O", 0.9815, 0.5961, 0.7128], ["O", 0.8862, 0.8372, 0.8024], ["O", 0.68, 0.0333, 0.4811], ["O", 0.8041, 0.151, 0.0412], ["Mg", 0.0334, 0.1787, 0.5041], ["Mg", 0.5732, 0.9167, 0.8595], ["O", 0.3231, 0.1009, 0.0654], ["O", 0.8184, 0.1428, 0.7764], ["N", 0.6497, 0.5321, 0.3265], ["O", 0.3352, 0.3715, 0.1514], ["Mg", 0.2818, 0.8101, 0.6626], ["O", 0.9336, 0.8693, 0.2417], ["Mg", 0.2268, 0.9522, 0.0849], ["N", 0.5543, 0.9933, 0.0231], ["Mg", 0.0542, 0.931, 0.5457], ["Mg", 0.8001, 0.1159, 0.3739], ["Mg", 0.9337, 0.7836, 0.0832], ["Mg", 0.2682, 0.0897, 0.4093], ["Mg", 0.8925, 0.7898, 0.3993], ["Mg", 0.3457, 0.5795, 0.5913], ["Mg", 0.1846, 0.6699, 0.383], ["Mg", 0.0986, 0.1497, 0.2381], ["O", 0.2057, 0.2578, 0.35], ["Mg", 0.7166, 0.8667, 0.5744], ["Mg", 0.3953, 0.8537, 0.4524], ["Mg", 0.6135, 0.6353, 0.991], ["O", 0.1791, 0.4688, 0.7951], ["O", 0.4704, 0.8862, 0.2964], ["O", 0.8549, 0.6422, 0.1491], ["N", 0.4701, 0.5386, 0.997], ["Mg", 0.2671, 0.2611, 0.032], ["O", 0.3646, 0.3306, 0.9057], ["O", 0.5997, 0.2546, 0.9156], ["O", 0.7136, 0.7754, 0.3966], ["O", 0.195, 0.9774, 0.8992], ["Mg", 0.9825, 0.1806, 0.7441], ["Ti", 0.0673, 0.8835, 0.8477], ["O", 0.3393, 0.8086, 0.0443], ["N", 0.066, 0.7658, 0.9566], ["O", 0.6114, 0.7499, 0.1272], ["Mg", 0.764, 0.2459, 0.8946], ["Mg", 0.4243, 0.2844, 0.2695], ["Mg", 0.621, 0.9168, 0.3685], ["Mg", 0.4109, 0.0296, 0.2121], ["O", 0.4685, 0.3689, 0.4201], ["Mg", 0.8454, 0.4913, 0.7155], ["O", 0.41, 0.3997, 0.6809], ["O", 0.9748, 0.0273, 0.875], ["O", 0.0147, 0.5195, 0.9877], ["Ti", 0.1316, 0.4005, 0.3911], ["O", 0.1104, 0.8251, 0.6993], ["Ti", 0.0949, 0.9012, 0.2901], ["O", 0.996, 0.3518, 0.4603], ["O", 0.8727, 0.6135, 0.4288], ["Ti", 0.9113, 0.2674, 0.114], ["Mg", 0.3324, 0.3432, 0.5277], ["O", 0.9593, 0.3563, 0.718], ["Mg", 0.5686, 0.4023, 0.5892], ["Mg", 0.8251, 0.3301, 0.4981], ["Mg", 0.6262, 0.1575, 0.0645], ["O", 0.9171, 0.1638, 0.2478], ["O", 0.7396, 0.4515, 0.5836], ["Ti", 0.8195, 0.9791, 0.8492], ["O", 0.0649, 0.0119, 0.1219], ["Mg", 0.0798, 0.4658, 0.6429], ["O", 0.3671, 0.1324, 0.7644], ["O", 0.1698, 0.7715, 0.2242], ["O", 0.4343, 0.134, 0.3498], ["O", 0.0751, 0.8057, 0.422], ["O", 0.2262, 0.2305, 0.5963], ["O", 0.0692, 0.0722, 0.6443], ["Mg", 0.5715, 0.1845, 0.4461], ["O", 0.2298, 0.5589, 0.0452], ["N", 0.3011, 0.9845, 0.5643], ["O", 0.0942, 0.518, 0.2794], ["Mg", 0.0887, 0.1106, 0.9719], ["Mg", 0.3549, 0.5002, 0.8399], ["Ti", 0.5017, 0.5333, 0.3798], ["O", 0.7114, 0.264, 0.3821], ["Mg", 0.8838, 0.0191, 0.1488], ["O", 0.0791, 0.0459, 0.3984], ["O", 0.7635, 0.5794, 0.9191], ["N", 0.7355, 0.6901, 0.6433], ["O", 0.8614, 0.1663, 0.5428], ["Ti", 0.718, 0.6076, 0.5027], ["Mg", 0.47, 0.998, 0.654], ["Mg", 0.9325, 0.7466, 0.6525], ["O", 0.8906, 0.8758, 0.5483], ["Mg", 0.4074, 0.755, 0.8902], ["Mg", 0.4408, 0.7675, 0.1807], ["Mg", 0.5033, 0.3586, 0.0098], ["Mg", 0.7534, 0.7218, 0.8163], ["O", 0.5643, 0.2882, 0.1599], ["O", 0.8021, 0.902, 0.0133], ["N", 0.2123, 0.4814, 0.5048], ["Mg", 0.1137, 0.4516, 0.1185], ["Mg", 0.0389, 0.3699, 0.8805], ["Ti", 0.3662, 0.526, 0.1186], ["N", 0.5939, 0.2117, 0.6298], ["Mg", 0.1928, 0.7194, 0.0667], ["N", 0.851, 0.4092, 0.1734], ["N", 0.5299, 0.584, 0.5316], ["Ti", 0.2333, 0.0859, 0.6704], ["Ti", 0.661, 0.9089, 0.1036], ["O", 0.2455, 0.9892, 0.2633], ["Mg", 0.9176, 0.5357, 0.285], ["Mg", 0.3636, 0.0313, 0.9087], ["O", 0.5865, 0.7455, 0.8607], ["O", 0.7104, 0.9984, 0.2312], ["Ti", 0.8623, 0.5077, 0.0322], ["Mg", 0.4908, 0.2546, 0.7802], ["O", 0.3659, 0.6623, 0.7474], ["O", 0.4015, 0.6132, 0.2572], ["Mg", 0.7119, 0.6786, 0.2512], ["Mg", 0.0828, 0.6127, 0.8532], ["Mg", 0.6874, 0.3702, 0.2538], ["O", 0.4148, 0.9032, 0.7961], ["N", 0.0803, 0.273, 0.086], ["O", 0.2984, 0.7248, 0.5064], ["Ti", 0.7234, 0.1125, 0.6349], ["O", 0.5302, 0.8585, 0.564], ["N", 0.6891, 0.9707, 0.7381]]}, "structure_after_r2scan": {"lattice_angstrom": [[11.585, 0.086, -0.117], [0.086, 11.48, 0.075], [-0.117, 0.075, 10.919]], "sites_fractional": [["O", 0.869, 0.3703, 0.9293], ["Mg", 0.5531, 0.7357, 0.6401], ["O", 0.1376, 0.2074, 0.8547], ["Mg", 0.2561, 0.2954, 0.7664], ["O", 0.9739, 0.583, 0.7147], ["O", 0.8842, 0.8353, 0.7982], ["O", 0.6793, 0.0446, 0.4807], ["O", 0.8076, 0.1663, 0.0392], ["Mg", 0.0328, 0.1776, 0.5165], ["Mg", 0.5775, 0.9025, 0.8535], ["O", 0.3174, 0.0888, 0.0719], ["O", 0.8185, 0.136, 0.7857], ["N", 0.6505, 0.543, 0.3329], ["O", 0.3232, 0.3799, 0.1511], ["Mg", 0.2667, 0.7974, 0.6673], ["O", 0.9374, 0.8845, 0.2301], ["Mg", 0.2543, 0.9337, 0.129], ["N", 0.5542, 0.0005, 0.0059], ["Mg", 0.0596, 0.9264, 0.5479], ["Mg", 0.7959, 0.1278, 0.3733], ["Mg", 0.9253, 0.79, 0.0746], ["Mg", 0.2642, 0.0978, 0.4322], ["Mg", 0.8897, 0.7975, 0.3849], ["Mg", 0.3425, 0.5743, 0.597], ["Mg", 0.1812, 0.6725, 0.3738], ["Mg", 0.0946, 0.1609, 0.2422], ["O", 0.2136, 0.262, 0.3452], ["Mg", 0.7374, 0.8808, 0.5639], ["Mg", 0.3565, 0.8651, 0.4424], ["Mg", 0.6161, 0.6271, 0.9764], ["O", 0.1709, 0.4499, 0.7986], ["O", 0.5051, 0.906, 0.2397], ["O", 0.8583, 0.6464, 0.1467], ["N", 0.4703, 0.5366, 0.9962], ["Mg", 0.2619, 0.2524, 0.03], ["O", 0.3626, 0.3207, 0.9095], ["O", 0.6011, 0.2622, 0.9236], ["O", 0.7198, 0.8064, 0.3653], ["O", 0.1989, 0.9706, 0.8569], ["Mg", 0.9808, 0.1661, 0.7598], ["Ti", 0.0568, 0.8764, 0.8365], ["O", 0.3447, 0.809, 0.0345], ["N", 0.0609, 0.765, 0.952], ["O", 0.6151, 0.747, 0.1058], ["Mg", 0.7587, 0.2526, 0.8896], ["Mg", 0.4115, 0.2935, 0.2791], ["Mg", 0.6036, 0.9271, 0.3804], ["Mg", 0.4154, 0.0499, 0.2272], ["O", 0.4675, 0.3795, 0.4242], ["Mg", 0.8537, 0.4695, 0.7559], ["O", 0.4047, 0.3968, 0.6845], ["O", 0.9751, 0.0173, 0.8941], ["O", 0.0171, 0.5187, 0.9903], ["Ti", 0.1335, 0.4006, 0.3899], ["O", 0.0966, 0.8054, 0.6891], ["Ti", 0.0916, 0.9103, 0.2897], ["O", 0.9989, 0.3533, 0.4583], ["O", 0.8717, 0.6207, 0.4293], ["Ti", 0.9116, 0.2728, 0.1141], ["Mg", 0.3314, 0.3355, 0.5308], ["O", 0.9644, 0.3363, 0.7113], ["Mg", 0.5679, 0.4091, 0.6078], ["Mg", 0.8343, 0.33, 0.5226], ["Mg", 0.6341, 0.1602, 0.0772], ["O", 0.9198, 0.1656, 0.2482], ["O", 0.7458, 0.456, 0.607], ["Ti", 0.8173, 0.9736, 0.8541], ["O", 0.1004, 0.0139, 0.1402], ["Mg", 0.0718, 0.4545, 0.6404], ["O", 0.3762, 0.1171, 0.766], ["O", 0.177, 0.7873, 0.2149], ["O", 0.4323, 0.1455, 0.3734], ["O", 0.0724, 0.8034, 0.4153], ["O", 0.2267, 0.2146, 0.5972], ["O", 0.0642, 0.0632, 0.6547], ["Mg", 0.5775, 0.2034, 0.4502], ["O", 0.2332, 0.568, 0.03], ["N", 0.2779, 0.9695, 0.5803], ["O", 0.0962, 0.5251, 0.2771], ["Mg", 0.1111, 0.0835, 0.9748], ["Mg", 0.3387, 0.4907, 0.8458], ["Ti", 0.504, 0.5408, 0.3864], ["O", 0.7181, 0.2794, 0.3929], ["Mg", 0.8651, 0.0274, 0.1437], ["O", 0.0874, 0.051, 0.3976], ["O", 0.7668, 0.5786, 0.9067], ["N", 0.7334, 0.7096, 0.6219], ["O", 0.8632, 0.1623, 0.5475], ["Ti", 0.7263, 0.5961, 0.5093], ["Mg", 0.451, 0.991, 0.6475], ["Mg", 0.9349, 0.7344, 0.6374], ["O", 0.8995, 0.8783, 0.5395], ["Mg", 0.4112, 0.7375, 0.881], ["Mg", 0.4557, 0.7633, 0.1666], ["Mg", 0.4977, 0.3555, 0.0152], ["Mg", 0.7545, 0.7199, 0.8016], ["O", 0.5549, 0.288, 0.1741], ["O", 0.7899, 0.9074, 0.0163], ["N", 0.2114, 0.4742, 0.5086], ["Mg", 0.1272, 0.4546, 0.115], ["Mg", 0.0453, 0.3572, 0.8873], ["Ti", 0.3649, 0.5311, 0.1157], ["N", 0.6054, 0.2255, 0.6408], ["Mg", 0.1959, 0.7274, 0.0553], ["N", 0.8451, 0.4131, 0.1709], ["N", 0.5282, 0.5849, 0.5443], ["Ti", 0.2245, 0.067, 0.6966], ["Ti", 0.6365, 0.9201, 0.1171], ["O", 0.2832, 0.9659, 0.307], ["Mg", 0.9207, 0.5363, 0.287], ["Mg", 0.3723, 0.0062, 0.9158], ["O", 0.5857, 0.7315, 0.8367], ["O", 0.7022, 0.0377, 0.217], ["Ti", 0.8671, 0.5139, 0.0297], ["Mg", 0.4887, 0.2441, 0.7883], ["O", 0.3234, 0.6499, 0.7611], ["O", 0.4039, 0.6206, 0.2554], ["Mg", 0.7128, 0.6852, 0.2436], ["Mg", 0.0901, 0.6063, 0.8494], ["Mg", 0.6844, 0.3796, 0.2575], ["O", 0.4214, 0.884, 0.786], ["N", 0.0762, 0.2804, 0.0862], ["O", 0.2959, 0.7187, 0.5024], ["Ti", 0.7222, 0.1148, 0.6399], ["O", 0.5127, 0.8748, 0.528], ["N", 0.691, 0.9664, 0.7346]]}, "run_times": ["r²SCAN and HSE06 on the channel's crystal in our DFT code (4 atoms): 11 s on 16 vCPUs (Intel Xeon).", "melt, quench and vibrations of the glass with PET-MAD, 6 runs (126 atoms): 1,205 to 3,466 s each on 4 vCPUs (AMD EPYC, Intel Xeon).", "r²SCAN relaxation of the glass in our DFT code, 6 runs (126 atoms): 212 to 1,013 s each on 16 vCPUs (AMD EPYC, Intel Xeon).", "levels of the glass in our DFT code, once with HSE06 and twice with dielectric-dependent PBE0, 6 runs (126 atoms): 487 to 698 s each on 16 vCPUs (AMD EPYC, Intel Xeon).", "melt and quench of the insulator on the channel with PET-MAD, 10 runs (312 atoms): 672 to 2,044 s each on 16 vCPUs (AMD EPYC, Intel Xeon).", "r²SCAN relaxation of the stack in our DFT code, 10 runs (402 atoms): 300 to 1,123 s each on 16 vCPUs (AMD EPYC, Intel Xeon)."]}